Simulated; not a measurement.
{"formula": "V5O12", "space_group": "P2_1/c", "property": "effective masses", "method": {"name": "r²SCAN+U without spin–orbit coupling or phonons, as the bare bands' conductivity masses, averaged over each edge's carriers at 300 K", "program": "The DFT code and BoltzTraP2 26.3.1"}, "notes": ["A carrier's mass is the harmonic mean over directions.", "The distance to the next band is the least at one k-point, among the states within 0.1 eV of the edge.", "A density-of-states mass is that of one band with both spins which would hold as many carriers.", "The moments are held in their order, which a real crystal may have lost at 300 K. Another order, even of nearly the same energy, can halve or double a heavy mass.", "Values are capped at 50 mₑ. A heavier mass is only rough, and the interpolation's noise can make it far too light.", "These masses can depend strongly on the U, and with the same U two codes differed by a quarter in one of our tests. Real carriers in such a crystal may hop as small polarons, which are left out.", "Coordinates of k are in the reciprocal axes of the conventional cell.", "The remaining notes are on the crystal's structure and ground state.", "r²SCAN+U can choose the wrong magnetic order, or give one to a crystal that really has none.", "A U can give moments to a compound with one d electron that really has none, as it does the metal SrVO₃, and VO₂, whose ions really pair."], "caution": "Some of these results are doubtful; see the notes after them.", "structure": {"cell": {"a": 8.919, "b": 8.957, "c": 15.287, "beta": 124.99}, "sites": [["V", "4e", 0.0394, 0.1192, 0.1414], ["V", "4e", 0.1311, 0.5316, 0.8751], ["V", "4e", 0.242, 0.6226, 0.1395], ["V", "4e", 0.3861, 0.5238, 0.6297], ["V", "4e", 0.4764, 0.2485, 0.9978], ["O", "4e", 0.0321, 0.2, 0.6677], ["O", "4e", 0.0696, 0.4932, 0.7459], ["O", "4e", 0.0613, 0.5949, 0.1441], ["O", "4e", 0.1953, 0.5713, 0.022], ["O", "4e", 0.1511, 0.5737, 0.4713], ["O", "4e", 0.2283, 0.0919, 0.1349], ["O", "4e", 0.3015, 0.1299, 0.4397], ["O", "4e", 0.302, 0.6935, 0.6648], ["O", "4e", 0.3253, 0.666, 0.9104], ["O", "4e", 0.4273, 0.5071, 0.2415], ["O", "4e", 0.4346, 0.11, 0.0642], ["O", "4e", 0.4947, 0.1713, 0.9033]], "relaxed_in": "r²SCAN+U (U = 1 eV on V)", "starting_structure": "a calculated one from the Materials Project"}, "values": {"electron_mass_mₑ": 4.5, "electron_masses_by_direction_mₑ": {"at 13° from c": 2.9, "at 13° from the normal to the bc plane": 6.0, "along b": 6.3}, "electron_density_of_states_mass_mₑ": 3.3, "effective_density_of_conduction_states_at_300_K_per_cm3": 1.5e+20, "conduction_bottom_at": "near k = (0, 0.41, 0)", "distance_to_the_next_conduction_band_of_its_spin_eV": 0.0, "distance_to_the_conduction_bottom_of_the_other_spin_eV": 0.09, "hole_mass_mₑ": 9.6, "hole_masses_by_direction_mₑ": {"along b": 6.2, "at 2° from a": 7.2, "at 2° from the normal to the ab plane": "over 50"}, "hole_density_of_states_mass_mₑ": 7.4, "effective_density_of_valence_states_at_300_K_per_cm3": 5.1e+20, "valence_top_at": "zone-boundary point k = (0.5, 0.5, −0.5)", "distance_to_the_next_valence_band_of_its_spin_eV": 0.0, "distance_to_the_valence_top_of_the_other_spin_eV": 1.29}, "ground_state": {"method": "r²SCAN+U", "program": "dft", "energy_above_hull_meV_per_atom": 28, "magnetic_order": "ferromagnetic", "kind_of_order_is_decided_in_this_method": false}, "notes_on_the_results": {"notes": ["Holes, whose edge lies at the zone-boundary point k = (0.5, 0.5, −0.5): 6.20 mₑ along b, 7.20 at 2° from a and 89 at 2° from the normal to the ab plane, with a harmonic mean of 9.63. Their density-of-states mass, that of one band with both spins which would hold as many carriers as all their valleys do, is 7.42 mₑ. Two bands of one spin meet at the edge, to within 5 meV. The other spin's edge lies about 1.29 eV lower.", "The gap of these bands, 0.71 eV, is well under HSE06's, 1.95, but HSE06 can overstate the gaps of such compounds, so either may be the nearer.", "The remaining notes are on the crystal's structure and ground state.", "The magnetic order is undecided, since the lowest states are too close to rank with confidence."], "on_the_method": {"known_error": "We have no test on magnets or on bands as narrow as its electrons' and holes', whose masses depend strongly on the functional and the U, and whose real carriers often hop as small polarons."}}, "run_times": {"this_property": ["r²SCAN+U single point with band energies, 9 runs (68 atoms, 36 k-points, spin-polarised): from 49 s (bands at 2 k-points) to 6.4 min (bands at 166 k-points) on 16 vCPUs (AMD EPYC), summing to 39 min.", "BoltzTraP2, band interpolation and Boltzmann transport (68 atoms, 26 bands, 406 irreducible k-points): 7 s on 4 vCPUs (AMD EPYC).", "Together these used 11 vCPU-hours."]}}